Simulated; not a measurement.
{"formula": "KCuThS3", "space_group": "Cmcm", "property": "Seebeck coefficient against doping and temperature", "of": {"carriers": "electrons"}, "method": {"name": "Boltzmann equation at a constant relaxation time, on HSE06's bands with spin–orbit coupling", "program": "The DFT code and BoltzTraP2 26.3.1", "known_error": "In our only tests with gaps over 1 eV in r²SCAN, on three oxides and TiCoSb, whose gaps reach 2.2 eV, it fell short of all 14 measured coefficients, typically by a third. Our tests had bands that were fitted to HSE06's levels at fewer k-points. Our checks add no k-points between the lines that a note describes, so a value can occasionally be off by several times what they show, above all where many bands cross near an edge, as in a supercell."}, "notes": ["Each mass is that of one parabolic band with as many electrons and the same conductivity or Seebeck coefficient.", "The values without an axis are for grains of all orientations side by side.", "While one sign of carrier conducts, the coefficient depends on how the relaxation time changes with energy, and not on its length. The second set of values has scattering in proportion to the density of states, which in doped crystals missed measurements by more, nearly always falling short, and sometimes had the wrong sign.", "The highest power factor is sought among the dopings of 10¹⁷ to 10²¹ per cm³ that give the coefficient the carriers' own sign, and leave the Fermi level within 0.5 eV of the gap.", "Doping only moves the Fermi level in the static crystal's bands, which is crude at 10²¹ per cm³. Phonon drag and polarons are left out, and whether the crystal can be so doped or so heated isn't calculated.", "The remaining notes are on the crystal's structure and ground state.", "r²SCAN puts Cu's and Ag's filled d levels too high, so such a compound's gap is typically 0.6 to 1.1 eV too narrow, and can close."], "values": {"net_doping_per_cm3": [1e+18, 1e+19, 1e+20, 1e+21], "seebeck_coefficient_microvolt_per_K": {"300 K": [-487, -292, -120, -34], "600 K": [-581, -384, -196, -64], "900 K": [-638, -440, -248, -91]}, "seebeck_coefficient_with_scattering_by_density_of_states_microvolt_per_K": {"300 K": [-438, -244, -81, -5], "600 K": [-524, -327, -142, -19], "900 K": [-575, -377, -186, -37]}, "seebeck_coefficient_by_axis_microvolt_per_K": {"a": {"300 K": [-489, -294, -123, -39], "600 K": [-587, -390, -203, -75], "900 K": [-648, -450, -259, -104]}, "b": {"300 K": [-483, -288, -115, -12], "600 K": [-569, -371, -182, -32], "900 K": [-615, -417, -222, -51]}, "c": {"300 K": [-487, -291, -120, null], "600 K": [-580, -383, -196, -59], "900 K": [-635, -437, -245, -81]}}, "conductivity_over_relaxation_time_1e18_per_ohm_m_s": {"300 K": [0.031, 0.31, 3.0, 22], "600 K": [0.029, 0.29, 2.8, 21], "900 K": [0.026, 0.26, 2.5, 20]}, "conductivity_over_relaxation_time_by_axis_1e18_per_ohm_m_s": {"a": {"300 K": [0.051, 0.51, 5.0, 42], "600 K": [0.049, 0.49, 4.8, 41], "900 K": [0.046, 0.46, 4.5, 39]}, "b": {"300 K": [0.026, 0.26, 2.4, 13], "600 K": [0.023, 0.22, 2.1, 12], "900 K": [0.019, 0.19, 1.8, 10]}, "c": {"300 K": [0.017, 0.17, 1.6, null], "600 K": [0.016, 0.16, 1.5, 11], "900 K": [0.014, 0.14, 1.4, 10]}}, "fermi_level_above_the_conduction_band_bottom_eV": {"300 K": [-0.08, -0.02, 0.07, 0.31], "600 K": [-0.22, -0.1, 0.04, 0.3], "900 K": [-0.38, -0.2, -0.01, 0.28]}, "conductivity_mass_in_electron_masses": {"300 K": [0.9, 0.9, 0.94, 1.3], "600 K": [0.97, 0.98, 1.0, 1.3], "900 K": [1.1, 1.1, 1.1, 1.4]}, "seebeck_mass_in_electron_masses": {"300 K": [0.95, 0.95, 0.97, 1.1], "600 K": [0.98, 0.99, 1.0, 1.1], "900 K": [1.0, 1.0, 1.0, 1.1]}, "highest_power_factor_over_relaxation_time_1e10_W_per_m_K2_s": {"300 K": 4.3, "600 K": 12, "900 K": 20}, "doping_at_that_power_factor_per_cm3": {"300 K": 8e+19, "600 K": 2e+20, "900 K": 4e+20}, "seebeck_coefficient_at_that_power_factor_microvolt_per_K": {"300 K": -132, "600 K": -138, "900 K": -149}, "gap_of_these_bands_eV": 2.98}, "structure": {"cell": {"a": 4.085, "b": 13.931, "c": 10.594}, "sites": [["K", "4c", 0, 0.256, 0.25], ["Cu", "4c", 0, 0.5314, 0.25], ["Th", "4a", 0, 0, 0], ["S", "4c", 0, 0.936, 0.25], ["S", "8f", 0, 0.3747, 0.5701]], "relaxed_in": "r²SCAN", "starting_structure": "a measured one from the Crystallography Open Database"}, "ground_state": {"method": "r²SCAN", "program": "dft", "energy_above_hull_meV_per_atom": 0, "magnetic_order": "none"}, "notes_on_the_results": {"notes": ["HSE06's levels were calculated at every k-point. A rough fit to them, from r²SCAN's bands, served only to choose the first of those k-points.", "The bands have a gap of 2.98 eV, against a gap of 2.24 eV in r²SCAN with spin–orbit coupling. HSE06 places f bands only roughly, so these results would be unreliable if the narrow f bands of Th lay near a band edge, which this calculation doesn't tell.", "Within 0.3 eV of their bottom, the conduction bands have minima at the zone-boundary point k = (0, 1, 0) (one valley). Here k is in the reciprocal axes of the conventional cell. Valleys with a barrier of under 15 meV between them count as one. Where two bands cross, the interpolation can make the crossing look like a valley.", "The sums count the calculated bands' states within 1.2 eV of the band edges, with BoltzTraP2's limit on the Fermi function's argument (fd._FD_XMAX) set to 60. For the second set, our script finds the mean squared velocity at each energy in bins of 0.005 meV, on up to eight randomly shifted k-meshes.", "BoltzTraP2 interpolated the bands from 335 k-points that symmetry leaves distinct, and misses further points near the edges by about 1 meV. The crystal's lattice planes lie up to 10.6 Å apart, so each k-point near a band edge was put on a line of 12 across the zone, at right angles to those planes. As a check, the sums were repeated with lines of half as many, and with a Fourier series that is smoother from one line to the next, each time with other random shifts. That changes the given tables of Seebeck coefficients and conductivities by 5% or less, with a coefficient's size taken as at least 86 μV/K and at most 500. Any that it changes by over 5%, or doesn't give, is null, as is an axis's coefficient wherever its conductivity is. So is any mass or power factor that rests on one, or itself changes by over 10%, or whose best doping isn't settled."]}, "run_times": {"this_property": ["r²SCAN+SOC single point with band energies, 6 runs (12 atoms, 48 k-points): from 12 s (bands at 8 k-points) to 28 s (bands at 78 k-points) on 16 vCPUs (AMD EPYC), summing to 1.8 min.", "Gaussian-process model of a hybrid's correction to the bands, 4 runs: 1 to 2 s each on 4 vCPUs (AMD EPYC), summing to 5 s.", "HSE06+SOC single point with band energies, 3 runs (12 atoms, 12 k-points, light settings): from 87 s (bands at 14 k-points) to 1.9 min (bands at 18 k-points) on 16 vCPUs (AMD EPYC), summing to 4.8 min.", "HSE06+SOC single point with band energies, 4 runs (12 atoms, 12 k-points, light settings): from 4.6 min (bands at 5 k-points) to 31 min (bands at 176 k-points) on 16 vCPUs (Intel Xeon), summing to 75 min.", "BoltzTraP2, band interpolation and Boltzmann transport, 3 runs (12 atoms): from 19 s (14 bands, 228 irreducible k-points) to 21 s (15 bands, 335 irreducible k-points) on 4 vCPUs (AMD EPYC), summing to 60 s.", "BoltzTraP2, band interpolation and search for valleys (12 atoms, 15 bands, 132 irreducible k-points): 3 s on 4 vCPUs (AMD EPYC).", "Together these used 22 vCPU-hours."]}}